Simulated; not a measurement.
{"formula": "Sr5V3O12F", "space_group": "P6_3/m", "property": "band gap under pressure", "method": {"name": "r²SCAN, from cells of slightly less and more volume with the shape and atoms relaxed, at 0 K", "program": "dft", "known_error": "In our tests of r²SCAN on nine mostly stiff crystals without moments, the gap's dE/d ln V was on average 1.0 eV from the measured one and its dE/dP 7 meV per GPa, though a soft crystal's error per GPa can be many times that."}, "notes": ["The remaining notes are on the crystal's structure and ground state.", "In our tests on thirteen oxides of pentavalent V, the gap in r²SCAN was from 13% narrower than the measured one to 30% wider, and more often wider."], "caution": "Some of these results are doubtful; see the notes after them.", "structure": {"cell": {"a": 10.008, "c": 7.43}, "sites": [["Sr", "4f", "1/3", "2/3", 0.0011], ["Sr", "6h", 0.0097, 0.2494, 0.25], ["V", "6h", 0.3991, 0.3678, 0.25], ["O", "6h", 0.1656, 0.6825, 0.25], ["O", "6h", 0.5297, 0.1268, 0.25], ["O", "12i", 0.0918, 0.3411, 0.5675], ["F", "2a", 0, 0, 0.25]], "relaxed_in": "r²SCAN", "starting_structure": "a calculated one from the Materials Project"}, "values": {"gap_slope_with_pressure_meV_per_GPa": 11.7, "gap_slope_with_log_volume_eV": -0.88, "least_direct_gap_slope_with_log_volume_eV": -0.91, "hydrostatic_bulk_modulus_GPa": 75.6}, "ground_state": {"method": "r²SCAN", "program": "dft", "energy_above_hull_meV_per_atom": 0, "band_gap_eV": 4.42, "magnetic_order": "none"}, "notes_on_the_results": {"notes": ["With 2% less and more volume (steps of 0.02 in ln V), and the shape and atoms relaxed, the pressure changes by +1.59 and −1.43 GPa, which is a bulk modulus of 75.6 GPa. Each 1% of volume changes a by 0.39% and c by 0.23%.", "The r²SCAN gap changes by +18 meV when squeezed and by −17 meV when stretched, so dE/d ln V is −0.88 eV and dE/dP is 11.7 meV per GPa.", "The least direct gap changes by +19 meV when squeezed and by −17 meV when stretched, so its dE/d ln V is −0.91 eV and its dE/dP is 12.0 meV per GPa.", "A slope of under 1 eV in the volume is within the method's error, so even its sign is unsure."]}, "run_times": {"this_property": ["r²SCAN relaxation in a fixed cell, 5 runs (42 atoms, 80 k-points): from 16 s (1 step) to 40 s (6 steps) on 16 vCPUs (AMD EPYC), summing to 2.6 min.", "r²SCAN single point with band energies, 3 runs (42 atoms, 3×3×3 k-mesh, bands at 26 k-points): 12 to 21 s each on 16 vCPUs (AMD EPYC), summing to 49 s.", "Together these used 55 vCPU-minutes."]}}